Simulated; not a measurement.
{"material": "NbIr", "structure_type": "space group P4/mmm", "space_group": "P4/mmm (123)", "method": "Plane-wave PAW DFT, on a perfect, fully ordered crystal. r²SCAN, PBEsol and RPBE each relaxed it at 0 K within its space group, and searched its primitive cell for a lower electronic or magnetic state. Each keeps its own lattice. The main method is r²SCAN, whose lattice and moments any further method takes, with no such search. Spin–orbit coupling is left out unless it's named. The linearised Boltzmann equation was solved with harmonic phonons and their couplings from density-functional perturbation theory. It leaves out thermal expansion, anharmonicity, defects, and scattering by other electrons or by spins. A mean resistivity is that of the mean conductivity. A mean free path is the Fermi surface's ρλ over the resistivity, unless it's weighted by the current.", "lab_check": "This method missed its lab check. At room temperature the main method differed from the measured phonon-limited resistivities of 10 compounds by a factor of 1.6 on average (7 too low). Studies of one compound can differ by 70%. It differed from 16 less certain values, most of which include defects' resistance, by a factor of 1.9 on average (15 too low).", "conventional_cell_by_method": {"r²SCAN": {"a_A": 2.8623, "c_A": 3.868}, "PBEsol": {"a_A": 2.8408, "c_A": 3.8559}, "RPBE": {"a_A": 2.8877, "c_A": 3.9049}}, "primitive_cell_in_r²SCAN": {"vectors_A": [[2.8623, 0.0, 0.0], [0.0, 2.8623, 0.0], [0.0, 0.0, 3.868]], "fractional_sites": [["Nb", 0.0, 0.0, 0.0], ["Ir", 0.5, 0.5, 0.5]]}, "doubts": ["Some of these results are doubtful; see the notes after them."], "no_result_at_295_K": {"r²SCAN": "Its harmonic phonons have imaginary modes, of up to 9.5i meV, beside which the resistivity has no converged value. With any such modes left out, the bulk's mean came to 14.7 µΩ cm at 295 K, which may be far off.", "PBEsol": "Its harmonic phonons have imaginary modes, of up to 4.2i meV, beside which the resistivity has no converged value. With any such modes left out, the bulk's mean came to 15.2 µΩ cm at 295 K, which may be far off.", "RPBE": "Its harmonic phonons have imaginary modes, of up to 6.1i meV, beside which the resistivity has no converged value. With any such modes left out, the bulk's mean came to 16.4 µΩ cm at 295 K, which may be far off.", "r²SCAN with spin–orbit coupling": "Its harmonic phonons have imaginary modes, of up to 9.2i meV, beside which the resistivity has no converged value. With any such modes left out, the bulk's mean came to 17.1 µΩ cm at 295 K, which may be far off."}, "no_result_at_373_K": {"r²SCAN": "Its harmonic phonons have imaginary modes, of up to 9.3i meV, beside which the resistivity has no converged value. With any such modes left out, the bulk's mean came to 18.8 µΩ cm at 373 K, which may be far off.", "PBEsol": "Its harmonic phonons have imaginary modes, of up to 3.9i meV, beside which the resistivity has no converged value. With any such modes left out, the bulk's mean came to 19.5 µΩ cm at 373 K, which may be far off.", "RPBE": "Its harmonic phonons have imaginary modes, of up to 5.8i meV, beside which the resistivity has no converged value. With any such modes left out, the bulk's mean came to 21.2 µΩ cm at 373 K, which may be far off.", "r²SCAN with spin–orbit coupling": "Its harmonic phonons have imaginary modes, of up to 9i meV, beside which the resistivity has no converged value. With any such modes left out, the bulk's mean came to 21.9 µΩ cm at 373 K, which may be far off."}, "no_result_at_673_K": {"r²SCAN": "Its harmonic phonons have imaginary modes, of up to 8.4i meV, beside which the resistivity has no converged value. With any such modes left out, the bulk's mean came to 35.4 µΩ cm at 673 K, which may be far off.", "PBEsol": "Its harmonic phonons have imaginary modes, of up to 2.4i meV, beside which the resistivity has no converged value. With any such modes left out, the bulk's mean came to 36.2 µΩ cm at 673 K, which may be far off.", "RPBE": "Its harmonic phonons have imaginary modes, of up to 4.6i meV, beside which the resistivity has no converged value. With any such modes left out, the bulk's mean came to 40.9 µΩ cm at 673 K, which may be far off.", "r²SCAN with spin–orbit coupling": "Its harmonic phonons have imaginary modes, of up to 8.3i meV, beside which the resistivity has no converged value. With any such modes left out, the bulk's mean came to 41.3 µΩ cm at 673 K, which may be far off."}, "notes_on_the_results": {"doubts": ["In r²SCAN, RPBE and r²SCAN with spin–orbit coupling the program warned that its phonons hadn't converged with their meshes.", "Its lattice has imaginary harmonic phonons at 295 K in r²SCAN, PBEsol, RPBE and r²SCAN with spin–orbit coupling, of up to 9.5i meV. Whether the real crystal keeps this structure wasn't calculated."]}, "run_times": ["r²SCAN relaxation of the crystal, with a search for lower electronic states, in the DFT code (2 atoms): 58 s on 32 vCPUs (Intel Xeon).", "PBEsol relaxation of the crystal, with a search for lower electronic states, in the DFT code (2 atoms): 52 s on 32 vCPUs (Intel Xeon).", "RPBE relaxation of the crystal, with a search for lower electronic states, in the DFT code (2 atoms): 19 s on 32 vCPUs (AMD EPYC).", "r²SCAN phonons and phonon-limited resistivity, in the DFT code, 3 runs (2 atoms): 192 to 996 s each on 32 vCPUs (AMD EPYC, Intel Xeon).", "PBEsol phonons and phonon-limited resistivity, in the DFT code, 2 runs (2 atoms): 153 to 226 s each on 32 vCPUs (AMD EPYC, Intel Xeon).", "RPBE phonons and phonon-limited resistivity, in the DFT code, 2 runs (2 atoms): 153 to 197 s each on 32 vCPUs (AMD EPYC, Intel Xeon).", "r²SCAN with spin–orbit coupling phonons and phonon-limited resistivity, in the DFT code, 2 runs (2 atoms): 870 to 1,066 s each on 32 vCPUs (AMD EPYC, Intel Xeon)."]}